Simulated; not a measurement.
{"formula": "Ni5ZnS", "space_group": "P4/mmm", "property": "electric field gradients and quadrupole couplings", "method": {"name": "r²SCAN", "program": "our DFT code", "known_error": "In our tests on 74 crystals, 83 quadrupole couplings of various elements lay typically 10% from the measured ones, and within 25% four times in five, though small ones can be far off."}, "notes": ["The gradients are for atoms at rest. Vzz is the tensor's principal value of largest size. A coupling is the size of eQVzz/h, for the isotope's tabulated quadrupole moment Q (Stone, IAEA, INDC(NDS)-0833, 2021). A site's number counts its element's sites in the structure's order."], "caution": "Some of these results are doubtful; see the notes after them.", "values": {"sites": {"Ni1": {"Vzz_1e21_V_per_m2": -0.35, "asymmetry": 0.0, "isotope": "61Ni", "quadrupole_coupling_size_MHz": 1.37, "highest_NQR_line_MHz": 0.686}, "Ni2": {"Vzz_1e21_V_per_m2": -2.71, "asymmetry": 0.68, "isotope": "61Ni", "quadrupole_coupling_size_MHz": 10.6, "highest_NQR_line_MHz": 5.7}, "Zn": {"Vzz_1e21_V_per_m2": -0.77, "asymmetry": 0.0, "Vzz_axis": "along c", "isotope": "67Zn", "quadrupole_coupling_size_MHz": 2.27, "highest_NQR_line_MHz": 0.68}, "S": {"Vzz_1e21_V_per_m2": 1.52, "asymmetry": 0.0, "isotope": "33S", "quadrupole_coupling_size_MHz": 2.54, "highest_NQR_line_MHz": 1.27}}}, "structure": {"cell": {"a": 3.556, "c": 6.216}, "sites": [["Ni", "1a", 0, 0, 0], ["Ni", "4i", 0, 0.5, 0.2876], ["Zn", "1c", 0.5, 0.5, 0], ["S", "1b", 0, 0, 0.5]], "relaxed_in": "r²SCAN", "starting_structure": "a calculated one from the Alexandria database"}, "ground_state": {"method": "r²SCAN", "program": "our DFT code", "energy_above_hull_meV_per_atom": 59, "magnetic_order": "none"}, "notes_on_the_results": {"notes": ["The gradient at Ni1 and Ni2 is less sure than the known error says. In our repeats of gradients over 0.3 × 10²¹ V/m² that passed our other checks, our DFT code's and VASP's sizes differed by over a quarter at 17 of 48 sites of Ni and 12 of 44 of Ir, against 4% of all others.", "At Ni1, Ni2 and S, a coarser mesh of k-points may change the gradient by up to a quarter, or by 0.04 × 10²¹ V/m² where it is small."]}, "run_times": {"this_property": ["Our DFT code, r²SCAN single point with electric field gradients (7 atoms, 5,054 k-points): 21 s on 16 vCPUs (AMD EPYC).", "Our DFT code, r²SCAN single point with electric field gradients (7 atoms, 2,268 k-points): 33 s on 4 vCPUs (AMD EPYC).", "Together these used 7.8 vCPU-minutes."]}}